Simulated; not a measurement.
{"formula": "SrCuCrS3", "space_group": "P2_1/m", "property": "effective masses", "method": {"name": "r²SCAN without spin–orbit coupling or phonons, as the bare bands' conductivity masses, averaged over each edge's carriers at 300 K", "program": "The DFT code and BoltzTraP2 26.3.1", "known_error": "We have no test on magnets, whose masses depend strongly on the functional."}, "notes": ["A carrier's mass is the harmonic mean over directions.", "The distance to the next band is the least at one k-point, among the states within 0.1 eV of the edge.", "The moments are held in their order, which a real crystal may have lost at 300 K. Another order, even of nearly the same energy, can halve or double a heavy mass.", "Values are capped at 50 mₑ. A heavier mass is only rough, and the interpolation's noise can make it far too light.", "The remaining notes are on the crystal's structure and ground state.", "r²SCAN can choose the wrong magnetic order, or give one to a crystal that really has none."], "caution": "Some of these results are doubtful; see the notes after them.", "values": {"electron_mass_mₑ": 2.8, "electron_masses_by_direction_mₑ": {"along b": 1.0, "along c": 13, "normal to the bc plane": 19}, "electron_density_of_states_mass_mₑ": 6.4, "effective_density_of_conduction_states_at_300_K_per_cm3": 4e+20, "distance_to_the_next_conduction_band_of_its_spin_eV": 0.0, "hole_mass_mₑ": 1.2, "hole_masses_by_direction_mₑ": {"along b": 0.42, "at 6° from the normal to the bc plane": 6.6, "at 6° from c": "over 50"}, "hole_density_of_states_mass_mₑ": 3.2, "effective_density_of_valence_states_at_300_K_per_cm3": 1.4e+20, "distance_to_the_next_valence_band_of_its_spin_eV": 0.0}, "structure": {"cell": {"a": 7.565, "b": 3.744, "c": 8.47, "beta": 106.69}, "sites": [["Sr", "2e", 0.2105, 0.25, 0.2556], ["Cu", "2e", 0.0836, 0.25, 0.5918], ["Cr", "2e", 0.6707, 0.25, 0.1521], ["S", "2e", 0.1198, 0.25, 0.8688], ["S", "2e", 0.5433, 0.25, 0.8571], ["S", "2e", 0.7544, 0.25, 0.4562]], "relaxed_in": "r²SCAN", "starting_structure": "a calculated one from the Open Quantum Materials Database"}, "ground_state": {"method": "r²SCAN", "program": "dft", "energy_above_hull_meV_per_atom": 31, "magnetic_order": "antiferromagnetic"}, "notes_on_the_results": {"notes": ["Holes: 0.42 mₑ along b, 6.61 at 6° from the normal to the bc plane and 51 at 6° from c, with a harmonic mean of 1.17. Their density-of-states mass, with all bands and valleys, is 3.16 mₑ. At the edge's own wavevector, the next band of its spin lies 0.11 eV lower. Among the states within 0.1 eV of the edge, that vertical distance falls to zero.", "The gap of these bands, 0.72 eV, is well under HSE06's, 1.48, but HSE06 can overstate the gaps of such compounds, so either may be the nearer.", "The magnetic cell is twice as large as the crystal's primitive cell. That folds the bands, so the next band can be the same one, brought from another wavevector.", "The remaining notes are on the crystal's structure and ground state.", "Without a U, the gap in r²SCAN of a compound with moments on an open d shell can be several times too narrow."]}, "run_times": {"this_property": ["r²SCAN single point with band energies, 6 runs (24 atoms, 84 k-points, spin-polarised): from 18 s (bands at 1 k-point) to 2.9 min (bands at 320 k-points) on 16 vCPUs (AMD EPYC), summing to 9.6 min.", "BoltzTraP2, band interpolation and Boltzmann transport (24 atoms, 16 bands, 477 irreducible k-points): 6 s on 4 vCPUs (AMD EPYC).", "Together these used 2.6 vCPU-hours."]}}